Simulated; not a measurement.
{"material": "amorphous SiO₂/largely crystalline HfO₂ with an oxide layer of 75% La and 25% Zr", "family": "dipole layers between amorphous silica and largely crystalline hafnia", "design": {"dopant": "La", "codopant": "Zr", "share": 25}, "added_cations_1e14_per_cm2": {"La": 5.44, "Zr": 1.81}, "method": "Learned potentials made this structure. NEP89 quenched the two films, and PET-MAD relaxed them, and then, with every mass set to 25 u, melted the middle of the stack at 5000 K, held it at 3200 K for 4.5 ps, cooled it to 1400 K in 9 ps and then to 100 K, and relaxed it. r²SCAN at 500 eV (PAW, Γ point, dipole correction) then relaxed it for up to 12 steps, towards 0.12 eV/Å. Atoms tagged 0 stayed where the potentials put them, and those tagged 2 moved as one body. The undoped stacks' and crystalline oxides' values were calculated beforehand in the DFT code, with the same PAW files. A threshold shift is the vacuum step of a blank, which is the same stack with a layer of HfO₂, less this stack's.", "check_against_measurements": "This method missed its check: for six elements, differences between mean shifts were 0.32 V off, where 0.25 was allowed and predicting no change gives 0.44. That supports a large change's direction, and not its size. The other quantities are unchecked. No measured shift was compared for Zr.", "limits": "There is no silicon channel, gate metal or fixed charge, and the layer was put at the interface by hand. The potentials have no explicit long-range electrostatics. PET-MAD's energies favour large dipoles more than r²SCAN's do, so it probably exaggerates differences between layers. The slab's free faces can set its gap. The melt's height is fixed by an assumed volume for each oxide, which the added thickness mostly repeats.", "note": "This is one small glass. Its step scatters from glass to glass by 0.6 to 1.2 V, depending on the layer, so only the mean of many is a prediction. A state's shares are as the DFT code divides it among the atoms, and another division would give other shares.", "zero_of_the_shifts": "The blank only adds HfO₂ to HfO₂, which should shift nothing, yet its vacuum step lies 0.26 ± 0.05 V from that of the stack with no layer, for an unknown cause. So the zero of these shifts is unsure by about that much, and those from the blank were mostly more negative than the measured ones.", "threshold_shift_of_all_cells_V": {"mean": -0.582, "standard_error": 0.071, "cells": 128, "mean_from_the_stack_with_no_layer": -0.317}, "r2SCAN": {"vacuum_step_hafnia_less_silica_eV": -0.021, "slab_gap_eV": 4.025, "highest_filled_state_shares": {"Si": 0.0, "O": 0.95, "Hf": 0.04, "Zr": 0.0, "La": 0.01}, "lowest_empty_state_shares": {"Si": 0.15, "O": 0.52, "Hf": 0.01, "Zr": 0.02, "La": 0.3}, "threshold_shift_V": -1.352, "largest_force_left_eV_per_angstrom": 0.205, "dopants": {"La": {"effective_coordination_number": 5.22, "oxygen_bond_angstrom": 2.45, "share_of_its_oxygens_on_Si": 0.35, "share_of_its_oxygens_on_Hf": 0.65}, "Zr": {"effective_coordination_number": 6.1, "oxygen_bond_angstrom": 2.119, "share_of_its_oxygens_on_Si": 0.18, "share_of_its_oxygens_on_Hf": 0.55}}, "Si_O_Si_bridges": 43, "oxygens_on_one_Si": 10, "O_O_bonds": 0}, "structure_from_the_learned_potentials": {"cell_angstrom": [10.5, 10.5, 29.0], "elements": "Si Si Si O Si O Si O O O O Si Si Si Si O O Si O Si Si O O Si O Si O O Si O O Si O Si O Si Si O Si Si Si O O O O O O O O Si O O O O Si O O O O O O O O O O O O O O O O O O Hf Hf O O O O O O O O O Hf O O O O O O O O Hf O O O Hf O Hf O O Hf O Hf Hf Hf O O O Hf O O Hf Hf O O Hf O O Hf Hf O O O Hf Hf O O Hf Hf O Hf O O O O Hf Hf O O Hf O O O Zr O La La O Zr O La O La O O O O La O La O O O", "tags": "101111000111011101011101101001101000010001110000010101001001000001010111211112112111222122212111221211221122222222112222112121111211212112121221111111111111111111111", "positions_angstrom": [[2.695, 6.622, 11.524], [4.583, 10.281, 6.009], [5.52, 6.175, 10.991], [1.024, 1.693, 11.05], [7.962, 7.575, 11.315], [8.13, 3.794, 10.056], [7.96, 3.932, 8.395], [3.571, 0.845, 5.251], [2.392, 4.998, 7.513], [2.78, 5.757, 15.199], [5.746, 6.866, 9.545], [9.694, 0.048, 16.461], [2.43, 1.911, 5.768], [2.637, 1.298, 11.16], [4.936, 3.027, 10.366], [3.01, 0.635, 9.704], [4.439, 0.126, 7.612], [2.774, 4.638, 14.004], [9.932, 1.533, 7.268], [7.688, 2.98, 11.442], [10.046, 0.991, 11.011], [4.306, 6.966, 11.808], [4.771, 2.489, 8.79], [0.196, 8.553, 11.6], [5.219, 4.604, 10.673], [3.667, 1.329, 8.414], [2.781, 6.445, 9.876], [2.744, 3.464, 5.34], [8.448, 7.494, 6.566], [9.388, 7.76, 12.305], [3.166, 0.344, 12.308], [3.612, 7.319, 6.296], [2.394, 5.368, 12.508], [7.721, 10.218, 5.828], [0.664, 5.128, 5.647], [2.115, 6.365, 8.345], [6.062, 6.389, 8.035], [8.993, 1.961, 11.836], [2.249, 4.91, 5.888], [8.604, 1.15, 8.121], [9.87, 1.815, 5.664], [3.552, 2.68, 11.137], [0.116, 8.463, 10.001], [8.663, 6.76, 10.069], [9.361, 3.34, 5.326], [0.924, 1.578, 5.199], [7.606, 2.42, 7.936], [9.434, 7.773, 7.844], [8.337, 8.736, 5.526], [9.947, 7.225, 9.206], [4.711, 6.505, 7.174], [6.255, 2.208, 10.985], [7.852, 10.403, 7.44], [10.365, 10.124, 11.901], [9.651, 4.77, 6.07], [9.295, 4.494, 7.642], [0.576, 6.159, 8.85], [6.132, 10.405, 5.482], [3.072, 6.178, 5.24], [5.388, 1.798, 16.358], [4.128, 8.732, 5.71], [7.008, 7.414, 7.26], [8.808, 6.131, 5.736], [6.715, 4.896, 8.024], [2.352, 7.602, 7.306], [8.324, 10.47, 15.616], [8.712, 0.802, 5.084], [1.618, 7.822, 11.974], [2.51, 1.845, 7.395], [9.249, 0.811, 9.598], [6.866, 6.472, 11.871], [7.441, 3.653, 12.871], [8.593, 1.705, 23.842], [3.113, 6.966, 19.679], [8.274, 10.459, 19.766], [10.406, 9.088, 16.326], [6.121, 8.563, 16.602], [8.563, 3.456, 21.888], [4.464, 1.644, 20.214], [9.766, 3.466, 18.186], [0.908, 8.691, 23.916], [4.435, 8.744, 20.199], [7.087, 3.502, 18.209], [1.88, 1.755, 20.044], [4.718, 5.193, 22.372], [8.597, 8.697, 23.852], [8.56, 10.444, 21.896], [9.684, 5.184, 20.291], [5.837, 3.447, 22.076], [3.347, 1.698, 23.854], [8.566, 6.955, 21.886], [4.522, 3.493, 18.419], [0.593, 6.95, 22.087], [3.033, 3.473, 19.747], [4.317, 0.028, 18.208], [7.158, 5.172, 20.18], [3.349, 8.688, 23.842], [7.307, 6.946, 23.468], [4.178, 10.051, 15.245], [9.973, 5.201, 22.373], [2.043, 5.21, 19.46], [7.25, 8.6, 19.724], [7.302, 3.451, 23.468], [3.314, 6.927, 21.894], [8.558, 6.8, 19.702], [2.994, 10.484, 19.807], [9.973, 8.696, 22.385], [3.308, 10.45, 21.897], [3.308, 3.438, 21.888], [3.347, 5.184, 23.848], [9.974, 1.699, 22.38], [0.906, 1.699, 23.91], [0.904, 5.199, 23.906], [7.305, 10.448, 23.476], [5.672, 8.858, 18.536], [9.836, 4.957, 15.622], [0.585, 3.449, 22.09], [2.058, 10.445, 23.486], [6.158, 8.694, 23.9], [0.586, 10.446, 22.102], [6.116, 10.409, 15.645], [5.782, 5.125, 18.701], [6.152, 5.198, 23.898], [9.534, 0.165, 18.116], [8.594, 5.205, 23.839], [8.453, 3.515, 19.8], [5.754, 1.812, 18.564], [7.213, 1.714, 20.012], [7.274, 8.993, 11.193], [2.057, 6.941, 23.479], [0.577, 8.615, 18.418], [1.928, 8.704, 20.0], [4.716, 1.698, 22.378], [9.738, 8.769, 20.116], [6.154, 1.704, 23.901], [9.722, 1.68, 20.213], [6.847, 0.084, 18.109], [4.725, 8.692, 22.376], [0.462, 1.831, 18.528], [5.832, 10.448, 22.092], [5.815, 4.763, 16.307], [2.057, 3.445, 23.477], [5.839, 6.943, 22.077], [4.725, 6.92, 18.253], [1.669, 3.483, 14.318], [6.002, 3.096, 14.692], [7.862, 3.14, 15.484], [1.118, 5.257, 17.207], [2.91, 1.024, 16.222], [1.652, 0.04, 18.116], [7.989, 4.91, 16.513], [0.14, 1.339, 16.121], [9.859, 3.036, 14.348], [2.071, 7.362, 17.89], [8.569, 8.119, 14.75], [6.092, 1.223, 13.926], [7.437, 6.345, 15.14], [4.315, 4.028, 13.963], [1.99, 2.974, 17.802], [5.477, 10.114, 12.384], [6.536, 9.023, 14.075], [5.039, 6.771, 15.546], [4.426, 5.249, 20.271], [7.432, 6.262, 17.993], [9.95, 6.947, 18.191]]}, "structure_after_r2SCAN": {"cell_angstrom": [10.5, 10.5, 29.0], "elements": "Si Si Si O Si O Si O O O O Si Si Si Si O O Si O Si Si O O Si O Si O O Si O O Si O Si O Si Si O Si Si Si O O O O O O O O Si O O O O Si O O O O O O O O O O O O O O O O O O Hf Hf O O O O O O O O O Hf O O O O O O O O Hf O O O Hf O Hf O O Hf O Hf Hf Hf O O O Hf O O Hf Hf O O Hf O O Hf Hf O O O Hf Hf O O Hf Hf O Hf O O O O Hf Hf O O Hf O O O Zr O La La O Zr O La O La O O O O La O La O O O", "tags": "101111000111011101011101101001101000010001110000010101001001000001010111211112112111222122212111221211221122222222112222112121111211212112121221111111111111111111111", "positions_angstrom": [[2.726, 6.705, 11.433], [4.583, 10.281, 6.009], [5.549, 6.239, 10.952], [1.008, 1.876, 11.011], [8.025, 7.65, 11.298], [8.262, 3.82, 9.984], [7.96, 3.932, 8.395], [3.571, 0.845, 5.251], [2.392, 4.998, 7.513], [3.187, 5.891, 14.763], [5.748, 6.933, 9.51], [10.145, 0.37, 15.725], [2.43, 1.911, 5.768], [2.626, 1.472, 11.195], [4.958, 3.111, 10.314], [3.042, 0.701, 9.778], [4.439, 0.126, 7.612], [3.152, 4.708, 13.653], [9.932, 1.533, 7.268], [7.733, 3.008, 11.3], [10.083, 1.051, 10.955], [4.329, 7.028, 11.773], [4.771, 2.489, 8.79], [0.243, 8.62, 11.54], [5.263, 4.686, 10.557], [3.667, 1.329, 8.414], [2.841, 6.539, 9.804], [2.744, 3.464, 5.34], [8.448, 7.494, 6.566], [9.441, 7.874, 12.262], [3.031, 0.665, 12.494], [3.612, 7.319, 6.296], [2.411, 5.36, 12.264], [7.721, 10.218, 5.828], [0.664, 5.128, 5.647], [2.115, 6.365, 8.345], [6.062, 6.389, 8.035], [9.005, 2.003, 11.758], [2.249, 4.91, 5.888], [8.604, 1.15, 8.121], [9.87, 1.815, 5.664], [3.57, 2.815, 11.084], [0.155, 8.478, 9.945], [8.729, 6.716, 10.117], [9.361, 3.34, 5.326], [0.924, 1.578, 5.199], [7.606, 2.42, 7.936], [9.434, 7.773, 7.844], [8.337, 8.736, 5.526], [9.958, 7.22, 9.208], [4.711, 6.505, 7.174], [6.304, 2.28, 10.83], [7.852, 10.403, 7.44], [10.496, 10.208, 11.8], [9.651, 4.77, 6.07], [9.295, 4.494, 7.642], [0.588, 6.146, 8.859], [6.132, 10.405, 5.482], [3.072, 6.178, 5.24], [5.645, 1.982, 15.717], [4.128, 8.732, 5.71], [7.008, 7.414, 7.26], [8.808, 6.131, 5.736], [6.715, 4.896, 8.024], [2.352, 7.602, 7.306], [8.756, 10.665, 14.956], [8.712, 0.802, 5.084], [1.678, 7.901, 11.914], [2.51, 1.845, 7.395], [9.27, 0.814, 9.571], [6.849, 6.614, 11.85], [7.501, 3.944, 12.54], [8.928, 2.039, 23.103], [3.467, 7.306, 18.981], [8.636, 10.775, 19.023], [11.019, 9.508, 15.574], [6.716, 8.707, 15.997], [8.898, 3.79, 21.148], [4.779, 1.949, 19.488], [10.015, 3.805, 17.405], [1.244, 9.025, 23.176], [4.792, 9.025, 19.498], [7.401, 3.747, 17.543], [2.207, 2.077, 19.344], [5.053, 5.527, 21.633], [8.932, 9.032, 23.112], [8.896, 10.778, 21.156], [10.034, 5.533, 19.498], [6.173, 3.781, 21.336], [3.683, 2.032, 23.115], [8.901, 7.289, 21.147], [4.865, 3.789, 17.733], [0.928, 7.284, 21.347], [3.353, 3.814, 19.031], [4.711, 0.248, 17.523], [7.492, 5.495, 19.448], [3.684, 9.022, 23.103], [7.642, 7.28, 22.729], [4.698, 10.092, 14.544], [10.308, 5.536, 21.634], [2.374, 5.576, 18.835], [7.608, 8.922, 19.008], [7.637, 3.785, 22.729], [3.649, 7.261, 21.155], [8.905, 7.128, 18.952], [3.35, 10.828, 19.075], [10.308, 9.03, 21.646], [3.643, 10.784, 21.158], [3.644, 3.772, 21.149], [3.682, 5.518, 23.109], [10.309, 2.033, 21.641], [1.242, 2.033, 23.171], [1.239, 5.533, 23.167], [7.64, 10.782, 22.737], [6.016, 9.126, 17.849], [10.217, 5.249, 14.962], [0.921, 3.783, 21.35], [2.393, 10.779, 22.746], [6.493, 9.028, 23.16], [0.922, 10.78, 21.363], [6.622, 10.631, 15.104], [6.108, 5.422, 17.975], [6.488, 5.532, 23.158], [9.926, 0.451, 17.374], [8.929, 5.54, 23.1], [8.774, 3.819, 19.085], [6.045, 2.076, 17.865], [7.534, 1.971, 19.293], [7.39, 9.025, 10.857], [2.392, 7.275, 22.74], [0.965, 9.022, 17.724], [2.283, 9.071, 19.305], [5.052, 2.032, 21.638], [10.1, 9.097, 19.39], [6.49, 2.038, 23.162], [10.058, 2.024, 19.45], [7.213, 0.378, 17.324], [5.06, 9.026, 21.636], [0.843, 2.176, 17.802], [6.168, 10.782, 21.352], [6.188, 4.91, 15.689], [2.392, 3.779, 22.737], [6.174, 7.277, 21.338], [5.087, 7.228, 17.522], [2.231, 3.432, 14.053], [6.34, 3.326, 14.23], [8.303, 3.222, 14.906], [1.462, 5.608, 16.602], [3.207, 1.116, 15.134], [2.032, 0.419, 17.386], [8.404, 4.935, 15.95], [0.512, 1.7, 15.399], [10.342, 3.359, 13.742], [2.4, 7.7, 17.227], [8.949, 8.114, 14.905], [6.502, 1.382, 13.409], [7.799, 6.335, 14.484], [4.693, 4.258, 13.386], [2.276, 3.427, 17.196], [5.708, 10.175, 12.109], [6.963, 9.111, 13.58], [5.542, 6.997, 14.756], [4.768, 5.584, 19.535], [7.846, 6.489, 17.248], [10.182, 7.478, 17.293]]}, "run_times": ["melt and quench of 2 cells with the learned potential PET-MAD, 64 runs (165 atoms): 2,070 to 5,464 s each on 4 vCPUs (AMD EPYC, Intel Xeon).", "r²SCAN relaxation, 128 runs (165 atoms): 116 to 907 s each on 16 vCPUs (AMD EPYC, Intel Xeon).", "HSE06 single point, 4 runs (165 atoms): 551 to 879 s each on 16 vCPUs (AMD EPYC, Intel Xeon)."]}